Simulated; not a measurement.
{"formula": "ZnInGeAs3", "space_group": "Cm", "property": "surface energy and work function", "of": {"face": "(2 0 -1)", "terminations": ["As, with Zn at 0.35 Å beneath it as cut", "In, with As at 0.43 Å beneath it as cut"]}, "method": {"name": "r²SCAN+rVV10 on a slab", "program": "dft", "known_error": "In our r²SCAN tests, work functions were 0.2 eV too low on average and up to 0.7 (37 faces of 16 crystals), and five elements' mean surface energies within 21% of measurement; compounds' are untested."}, "notes": ["The surface stress is rough: in our test on one face of a metal, it went from 0.8 to 1.9 N/m with the mesh and the thickness.", "The cut breaks 7.2 In–As (2.61 Å) and 3.6 Zn–As (2.47 Å) bonds per nm², for the two new faces together.", "The slab's two sides differ, so its energy and stress are their means, and any pair of numbers is in the order of the terminations.", "The slab is bare and stoichiometric. A learned potential (PET-OMat) chose its cut and starting positions, from which r²SCAN+rVV10 relaxed it, with its middle held. A reconstruction may have been missed, and no other thickness was tried."], "caution": "Some of these results are doubtful; see the notes after them.", "structure": {"cell": {"a": 13.531, "b": 4.082, "c": 5.804, "beta": 115.29}, "sites": [["Zn", "2a", 0, 0, 0], ["In", "2a", 0.3321, 0, 0.3172], ["Ge", "2a", 0.662, 0, 0.6373], ["As", "2a", 0.1545, 0, 0.8793], ["As", "2a", 0.5065, 0, 0.229], ["As", "2a", 0.8328, 0, 0.5982]], "relaxed_in": "r²SCAN+rVV10", "starting_structure": "a calculated one from the Alexandria database", "slab": {"atoms": 36, "thickness_A": 15.7, "surface_cell": {"a": 7.08, "b": 8.16, "gamma": 106.8}}}, "values": {"mean_surface_energy_J_per_m2": 0.81, "work_function_eV": null, "mean_tensile_surface_stress_averaged_over_directions_N_per_m": 0.7, "outer_atoms_move_out_from_slab_middle_A": [{"As": 0.11}, {"In": -0.44}]}, "ground_state": {"method": "r²SCAN+rVV10", "program": "dft", "energy_above_hull_meV_per_atom": 26, "magnetic_order": "none"}, "notes_on_the_results": {"notes": ["The crystal has next to no gap, but the slab has one of 0.44 eV, and its Fermi level is taken at the middle of that. So its levels are unreliable, and aren't given as values.", "Relaxing forms new As–As bonds of 2.54 Å, and doubles the face's cell.", "Another cut of this face gives 0.92 J/m², as the mean of its two sides.", "The remaining notes are on the crystal's structure and ground state.", "The ground state's bands, in r²SCAN+rVV10, touch or overlap only slightly, and that functional can close a real gap."]}, "run_times": {"this_property": ["The learned potential PET-OMat, first guess at the structure, which DFT may not use (6 atoms): 10 s on 4 vCPUs (AMD EPYC).", "The learned potential PET-OMat, screening and relaxations of candidate slabs, 4 runs (at most 112 atoms): from 34 s (1 face) to 2.5 min (15 faces) on 16 vCPUs (Intel Xeon), summing to 4.9 min.", "r²SCAN+rVV10 relaxation in a fixed cell (18 atoms, 63 k-points, cell with vacuum, 5 steps): 3.8 min on 4 vCPUs (Intel Xeon Platinum 8259CL).", "r²SCAN+rVV10 relaxation in a fixed cell, 4 runs (36 atoms, 30 k-points, cell with vacuum): from 1.8 min (6 steps) to 4.2 min (9 steps) on 16 vCPUs (AMD EPYC), summing to 11 min.", "r²SCAN+rVV10 single point, 7 runs: from 47 s (12 atoms, 728 k-points) to 2.8 min (36 atoms, 56 k-points, cell with vacuum) on 16 vCPUs (AMD EPYC), summing to 12 min.", "r²SCAN+rVV10 single point (6 atoms, 1,540 k-points): 2.7 min on 4 vCPUs (Intel Xeon Platinum 8259CL).", "r²SCAN+rVV10 single point with band energies, 2 runs (36 atoms, 56 k-points, bands at 20 k-points, cell with vacuum): 3.3 to 3.6 min each on 16 vCPUs (AMD EPYC).", "Together these used 9.9 vCPU-hours.", "These runs were for 5 cuts of its faces together."]}}